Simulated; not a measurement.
{"series": "Conductors on both sides of 2 atomic planes of Ta(110)", "what_changes": "the conductor, and with it the match of the lattices", "about": "These values are gathered from the members' own records, and the series may have further members that aren't given here. A pair of members is compared in the methods that have both. The methods disagree on it if two put it in opposite orders, each by more than any stated margin, and it's otherwise too close to tell if one is within that margin. Signs are counted likewise. A percentage is null where the mean size is within the margin. Agreement between methods doesn't show that they're right.", "quantities": [{"quantity": "the specific resistance at 300 K, in fΩ m²", "methods_and_checks": ["Landauer transmission at zero bias between perfect leads, by plane-wave DFT, with every method on one structure. The value is 1/G − (1/G₁ + 1/G₂)/2, where G₁ and G₂ are the ballistic conductances of the two leads alone. This method missed its lab check. On sharp joins of 27 pairs of elemental metals, the main method differed from the resistances measured in cold, mostly sputtered multilayers by a factor of 1.8 on average, with 16 too high, and several off by over threefold. A magnet counted by a quarter of the sum of its two spins' resistances. Without the 4 pairs that mix most in those samples the mean factor was 1.6. Where two pairs' measurements differ by over 75%, it ordered them rightly 83% of the time. Through a layer of h-BN it was many orders of magnitude under the one measurement, whose transferred sheet may not have been in clean contact. We found no usable measurement for a conducting liner, a residue or a compound's join."], "members": [{"member": "Cu(111)", "note": "14:10:14 cells of Cu:Ta:Cu, with their closest rows 9° apart and strains of up to 2.1%. Other forms, in r²SCAN: 1.52 (0.00 J/m² higher).", "r²SCAN": 1.63, "PBEsol": 1.44, "LAK": 1.9}, {"member": "Ir(111)", "note": "6:5:6 cells of Ir:Ta:Ir, with their closest rows 19° apart and strains of up to 0.9%.", "r²SCAN": 1.39, "PBEsol": 1.29, "LAK": 1.5, "PBEsol+SOC": 1.41}, {"member": "Mo(110)", "note": "4:4:4 cells of Mo:Ta:Mo, with their closest rows 0° apart and strains of up to 3.1%.", "r²SCAN": 0.779, "PBEsol": 0.714, "LAK": 0.819}, {"member": "Rh(111)", "note": "11:9:11 cells of Rh:Ta:Rh, with their closest rows 5° apart and strains of up to 0.4%.", "r²SCAN": 1.49, "PBEsol": 1.38, "LAK": 1.62}, {"member": "Ru(0001)", "note": "11:9:11 cells of Ru:Ta:Ru, with their closest rows 5° apart and strains of up to 0.1%.", "r²SCAN": 1.37, "PBEsol": 1.27, "LAK": 1.5}, {"member": "W(110)", "note": "4:4:4 cells of W:Ta:W, with their closest rows 0° apart and strains of up to 2.7%.", "r²SCAN": 1.09, "PBEsol": 1.05, "LAK": 1.41, "PBEsol+SOC": 1.35}], "agreement": {"margin": 0.02, "all methods": {"on_each_member's_sign": {"agree": 6, "disagree": 0}, "on_each_pair's_order": {"agree": 14, "disagree": 0, "too_close_to_tell": 1}}, "PBEsol against r²SCAN": {"on_each_member's_sign": {"agree": 6, "disagree": 0}, "on_each_pair's_order": {"agree": 14, "disagree": 0, "too_close_to_tell": 1}, "mean_difference": -0.101, "mean_absolute_difference_as_percent_of_the_mean_size": 7.8, "mean_absolute_difference_in_changes_between_members_as_percent_of_their_mean_size": 16.2}, "LAK against r²SCAN": {"on_each_member's_sign": {"agree": 6, "disagree": 0}, "on_each_pair's_order": {"agree": 14, "disagree": 0, "too_close_to_tell": 1}, "mean_difference": 0.167, "mean_absolute_difference_as_percent_of_the_mean_size": 12.9, "mean_absolute_difference_in_changes_between_members_as_percent_of_their_mean_size": 34.3}, "PBEsol+SOC against r²SCAN": {"on_each_member's_sign": {"agree": 2, "disagree": 0}, "on_each_pair's_order": {"agree": 1, "disagree": 0}, "mean_difference": 0.14, "mean_absolute_difference_as_percent_of_the_mean_size": 11.3, "mean_absolute_difference_in_changes_between_members_as_percent_of_their_mean_size": 80.0}}}, {"quantity": "the work of adhesion (the least, where several interfaces were parted), in J/m²", "methods_and_checks": ["Plane-wave DFT, at 0 K, with the other methods as single points. Works of adhesion missed our lab check, on 12 similar pairs, nearly all with Cu. Clean cells at 0 K differed from the measurements, most of which were made hot, by 99% of their size on average (10 too high)."], "members": [{"member": "Cu(111)", "note": "14:10:14 cells of Cu:Ta:Cu, with their closest rows 9° apart and strains of up to 2.1%.", "r²SCAN": 3.52, "PBEsol": 3.63, "RPBE": 2.79}, {"member": "Ir(111)", "note": "6:5:6 cells of Ir:Ta:Ir, with their closest rows 19° apart and strains of up to 0.9%.", "r²SCAN": 5.83, "PBEsol": 5.85, "RPBE": 4.97}, {"member": "Mo(110)", "note": "4:4:4 cells of Mo:Ta:Mo, with their closest rows 0° apart and strains of up to 3.1%.", "r²SCAN": 6.01, "PBEsol": 6.14, "RPBE": 5.25}, {"member": "Rh(111)", "note": "11:9:11 cells of Rh:Ta:Rh, with their closest rows 5° apart and strains of up to 0.4%.", "r²SCAN": 5.69, "PBEsol": 5.78, "RPBE": 4.86}, {"member": "Ru(0001)", "note": "11:9:11 cells of Ru:Ta:Ru, with their closest rows 5° apart and strains of up to 0.1%.", "r²SCAN": 5.47, "PBEsol": 5.58, "RPBE": 4.68}, {"member": "W(110)", "note": "4:4:4 cells of W:Ta:W, with their closest rows 0° apart and strains of up to 2.7%.", "r²SCAN": 6.47, "PBEsol": 6.58, "RPBE": 5.68}], "agreement": {"margin": 0.05, "all methods": {"on_each_member's_sign": {"agree": 6, "disagree": 0}, "on_each_pair's_order": {"agree": 15, "disagree": 0}}, "PBEsol against r²SCAN": {"on_each_member's_sign": {"agree": 6, "disagree": 0}, "on_each_pair's_order": {"agree": 15, "disagree": 0}, "mean_difference": 0.095, "mean_absolute_difference_as_percent_of_the_mean_size": 1.7, "mean_absolute_difference_in_changes_between_members_as_percent_of_their_mean_size": 3.7}, "RPBE against r²SCAN": {"on_each_member's_sign": {"agree": 6, "disagree": 0}, "on_each_pair's_order": {"agree": 15, "disagree": 0}, "mean_difference": -0.793, "mean_absolute_difference_as_percent_of_the_mean_size": 14.4, "mean_absolute_difference_in_changes_between_members_as_percent_of_their_mean_size": 5.2}}}]}